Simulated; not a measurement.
{"formula": "FeO(OH)", "space_group": "Cmc2_1", "property": "one free layer's structure and bands, and the energy to peel it off the crystal", "method": {"name": "r²SCAN+U+rVV10 (U = 2.5 eV on Fe), with HSE06 for the gap that is marked so", "program": "dft", "known_error": "Layers with moments or a Hubbard U are all but untested against measurement, and in our tests of r²SCAN+rVV10 on others its exfoliation energies lay within the wide scatter of measurements for three crystals and 35% under the one measurement for a fourth, the gaps of 11 monolayers were on average a fifth narrower than tunnelling spectra give on a substrate (which itself narrows them), and the ionisation energies of three dichalcogenides were within 0.15 eV of the usual values on a substrate, so that with the narrow gaps their affinities came out 0.4 to 0.6 eV too large, while wide-gap BN's ionisation energy was 1.5 eV too small. Those tests were all without HSE06."}, "notes": ["The layers touch through hydrogen atoms and may be held by hydrogen bonds, which hold none of the crystals in our tests.", "The gap is called direct or indirect in the zone of the layer's magnetic cell.", "X lies along the layer's a, and Y along its b.", "Here k is in the reciprocal vectors of the layer's cell.", "The layer's gap and levels depend on the Hubbard U, and on the program: in our tests on three such layers, two programs' gaps differed by 0.03 to 0.5 eV.", "The layer's values leave out spin–orbit coupling.", "The free layer keeps the order of spins that it has within the crystal, and no other was tried.", "The shortest contact between the crystal's layers is O–H.", "The layer was relaxed with about 14 Å of vacuum between its images, keeping its symmetry, and wasn't tested for distortions or unstable vibrations. Its cell is converged to about 0.3% by its stress, with any steps made between relaxations in fixed cells.", "The space group and the ground state are the bulk crystal's, as are the sizes of the errors in the later notes, though their warnings about the method hold for the layer too.", "The remaining notes are on the crystal's structure and ground state.", "A real form can lie above another if it is made at high pressure or temperature. DFT can also misrank two forms, as r²SCAN puts rutile above anatase, and hcp Co above bcc.", "In our tests on oxides, the gap in r²SCAN with a U missed measured ones by 0.5 eV on average, and was about as often too wide as too narrow.", "r²SCAN+U+rVV10 can choose the wrong magnetic order, or give one to a crystal that really has none."], "caution": "Some of these results are doubtful; see the notes after them.", "values": {"exfoliation_energy_meV_per_Å2": 58.7, "exfoliation_energy_meV_per_atom": 87, "layer_band_gap_eV": 2.39, "layer_gap_is_direct": null, "layer_least_direct_gap_eV": 2.48, "layer_least_direct_gap_at": "Y", "layer_band_gap_hse06_eV": 3.34, "layer_ionisation_energy_eV": 5.76, "layer_electron_affinity_eV": 3.37, "layer_magnetic_order": "antiferromagnetic", "layer_thickness_between_outermost_nuclei_Å": 5.56, "layer_strain_when_freed_percent": {"least": -1.6, "greatest": 0.5}, "layer_spacing_in_the_crystal_Å": 6.19, "shortest_contact_between_layers_Å": 1.62}, "structure": {"free_layer": {"layer_group_in_its_standard_setting": "pm11", "cell": {"a": 3.078, "b": 7.638, "gamma": 90.0}, "columns": ["element", "x", "y", "height_Å", "moment_within_its_sphere_μB"], "atoms": [["Fe", 0.0, 0.006, -0.931, 3.94], ["Fe", 0.0, 0.506, -0.931, -3.94], ["Fe", 0.5, 0.2534, 0.936, 3.94], ["Fe", 0.5, 0.7533, 0.936, -3.94], ["O", 0.5, 0.0031, -2.235, 0.08], ["O", 0.5, 0.5031, -2.235, -0.08], ["O", 0.0, 0.255, -0.499, 0.17], ["O", 0.0, 0.755, -0.499, -0.17], ["O", 0.5, 0.0021, 0.503, 0.16], ["O", 0.5, 0.5021, 0.503, -0.16], ["O", 0.0, 0.2497, 2.24, 0.08], ["O", 0.0, 0.7497, 2.24, -0.08], ["H", 0.5, 0.3992, -2.782, 0.0], ["H", 0.5, 0.8992, -2.782, 0.0], ["H", 0.0, 0.1453, 2.782, 0.0], ["H", 0.0, 0.6453, 2.782, 0.0]], "relaxed_in": "r²SCAN+U+rVV10 (U = 2.5 eV on Fe)"}, "bulk_crystal": {"cell": {"a": 3.063, "b": 12.39, "c": 3.882}, "sites": [["Fe", "4a", 0, 0.1765, 0], ["O", "4a", 0, 0.2093, 0.4994], ["O", "4a", 0, 0.429, 0.5034], ["H", "4a", 0, 0.4821, 0.3098]], "relaxed_in": "r²SCAN+U+rVV10 (U = 2.5 eV on Fe)", "starting_structure": "a measured one from the Crystallography Open Database"}}, "ground_state": {"method": "r²SCAN+U+rVV10", "program": "dft", "energy_above_hull_meV_per_atom": 31, "magnetic_order": "antiferromagnetic"}, "notes_on_the_results": {"notes": ["The layer's gap comes out indirect, with its valence top at a point near k = (0.17, 0.5) and its conduction bottom at Γ, but by under 0.1 eV, too little for the method to settle.", "In HSE06, by the DFT code, at the same positions and without spin–orbit coupling, the layer's gap is 3.34 eV. The crystal's gap in HSE06 is 3.26 eV.", "The cell given is the layer's magnetic one, with 2 times the area of its chemical cell.", "The remaining notes are on the crystal's structure and ground state.", "An atom of Fe has a shortest bond of 1.98 Å, against 1.81 in the starting structure. So it may have ended in a higher spin state than the real crystal's, and then the structure, moments and gap aren't the real one's.", "The crystal lies 31 meV per atom above another structure of this formula, a measured one (COD 2211652) in space group Pnma."]}, "run_times": {"this_property": ["r²SCAN+U+rVV10 single point, 9 runs (16 atoms, spin-polarised): from 5 s (24 k-points, cell with vacuum) to 11 s (120 k-points) on 16 vCPUs (AMD EPYC), summing to 83 s.", "r²SCAN+U+rVV10 relaxation in a fixed cell, 5 runs (16 atoms, spin-polarised): from 11 s (24 k-points, cell with vacuum, 5 steps) to 21 s (24 k-points, cell with vacuum, 7 steps) on 16 vCPUs (AMD EPYC), summing to 75 s.", "r²SCAN+U+rVV10 single point with band energies, 3 runs (16 atoms, 24 k-points, spin-polarised, cell with vacuum): from 12 s (bands at 10 k-points) to 31 s (bands at 49 k-points) on 16 vCPUs, summing to 67 s.", "HSE06 single point with band energies, 2 runs (16 atoms, spin-polarised): 41 s (60 k-points, bands at 3 k-points) and 66 s (21 k-points, bands at 5 k-points, cell with vacuum) on 16 vCPUs (AMD EPYC).", "Together these used 89 vCPU-minutes."]}}